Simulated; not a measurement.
{"formula": "SrYAgS3", "space_group": "P2_1/m", "property": "orbital make-up of the electronic states", "method": {"name": "r²SCAN, with Löwdin's projections of the states", "program": "our DFT code", "known_error": "In our tests on 61 crystals, our DFT code and VASP agreed within 0.05 eV on a centre and 1 point on a share nine times in ten, but another choice of orbitals often changes a share by 10 to 60% of itself, and typically moves a centre by 0.1 eV, or by 0.3 for an early metal's d and 0.7 for a metal's p."}, "notes": ["Our DFT code projects the states on free atoms' orbitals, made orthogonal by Löwdin's method, and our own script averages over energy, so counts and shares are approximate.", "A shell's centre is the mean energy of the middle 80% of its filled states, over all its element's atoms, and its marks are the means around their 10% and 90% points. Its count includes its share of the bonds, so a formally empty shell has one too.", "Energies are from the valence-band top, and states are counted down to −12 eV, or −17 for Y 4d and S 3p. A shell may have gaps between its marks, so its centre is a mean and needn't be a level. Weight in a distant band can pull a mark far out, and the centre too.", "The shares of the highest filled and the lowest empty state are means over any states that are degenerate with them. Those within 0.3 eV can differ, since a flatter band nearby can outweigh that state.", "The rest of the states lies in shells that aren't named, such as most elements' outer s, or in no orbital, as between the atoms. Most metals' empty p shells aren't projected on, so their neighbours' counts and shares take in part of that weight.", "The empty d shell of Sr is projected on for the shares, and not for the counts.", "The d shells of Sr and Y are wide enough to take in part of the neighbours' states, so their weight in the filled states can be too high.", "The remaining notes are on the crystal's structure and ground state.", "r²SCAN puts Cu's and Ag's filled d levels too high, so such a compound's gap is typically 0.6 to 1.1 eV too narrow, and can close."], "caution": "The crystal's structure or ground state is in some doubt; see the notes after the results.", "structure": {"cell": {"a": 8.208, "b": 4.027, "c": 8.9, "beta": 104.22}, "sites": [["Ag", "2e", 0.0955, 0.25, 0.0861], ["Sr", "2e", 0.1981, 0.25, 0.7373], ["Y", "2e", 0.6732, 0.25, 0.6651], ["S", "2e", 0.1042, 0.25, 0.3708], ["S", "2e", 0.5606, 0.25, 0.346], ["S", "2e", 0.7456, 0.25, 0.986]], "relaxed_in": "r²SCAN", "starting_structure": "a calculated one from the Alexandria database"}, "values": {"filled_shells": {"Ag 4d": {"electrons_per_atom": 9.8, "centre_eV": -3.97, "lower_mark_eV": -5.0, "upper_mark_eV": -1.7}, "Y 4d": {"electrons_per_atom": 1.8, "centre_eV": null, "lower_mark_eV": null, "upper_mark_eV": -1.5}, "S 3p": {"electrons_per_atom": 5.0, "centre_eV": -2.47, "lower_mark_eV": -4.3, "upper_mark_eV": -1.0}}, "shares_within_0.3_eV_of_the_valence_band_top_percent": {"S 3p": 69, "Ag 4d": 24, "Sr 4d": 3, "Y 4d": 2, "the rest": 2}, "shares_within_0.3_eV_of_the_conduction_band_bottom_percent": {"Y 4d": 56, "Sr 4d": 28, "S 3p": 7, "Ag 4d": 1, "the rest": 8}, "shares_of_the_highest_filled_state_percent": {"S 3p": 71, "Ag 4d": 23, "Sr 4d": 3, "Y 4d": 2, "the rest": 1}, "shares_of_the_lowest_empty_state_percent": {"Y 4d": 55, "Sr 4d": 31, "S 3p": 5, "Ag 4d": 1, "the rest": 8}}, "ground_state": {"method": "r²SCAN", "program": "our DFT code", "energy_above_hull_meV_per_atom": 22, "magnetic_order": "none"}, "notes_on_the_results": {"notes": ["Part of Y 4d lies far down, among the s bands, which pull its lower mark down to −11.8 eV, and can pull its centre too, which comes out at −3.73 eV, so neither is given as a value.", "The remaining notes are on the crystal's structure and ground state.", "Another structure of this formula, one from OQMD in space group C2/m, lies 19 meV per atom below the crystal."]}, "run_times": {"this_property": ["Our DFT code, r²SCAN single point with density of states, 2 runs (12 atoms, 72 k-points, 686-point k-mesh for the density of states): 23 to 25 s each on 16 vCPUs (AMD EPYC).", "Of these, the runs added for the analysis of the shells (methods run: r²SCAN) used 6.1 vCPU-minutes.", "Of these, the runs added for the analysis of the band edges (methods run: r²SCAN) used 6.7 vCPU-minutes.", "A calculation may also rest on runs that weren't added for it."]}}